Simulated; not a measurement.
{"formula": "Ni3RhSi4", "space_group": "Pm", "property": "electric field gradients and quadrupole couplings", "method": {"name": "r²SCAN", "program": "our DFT code", "known_error": "In our tests on 74 crystals, 83 quadrupole couplings of various elements lay typically 10% from the measured ones, and within 25% four times in five, though small ones can be far off."}, "notes": ["The gradients are for atoms at rest. Vzz is the tensor's principal value of largest size. A coupling is the size of eQVzz/h, for the isotope's tabulated quadrupole moment Q (Stone, IAEA, INDC(NDS)-0833, 2021). A site's number counts its element's sites in the structure's order."], "caution": "Some of these results are doubtful; see the notes after them.", "structure": {"cell": {"a": 5.256, "b": 3.264, "c": 5.807, "beta": 90.01}, "sites": [["Ni", "1a", 0, 0, 0], ["Ni", "1a", 0.496, 0, 0.8914], ["Ni", "1b", 0.5089, 0.5, 0.5105], ["Rh", "1b", 0.0081, 0.5, 0.387], ["Si", "1a", 0.3282, 0, 0.2699], ["Si", "1a", 0.8186, 0, 0.6328], ["Si", "1b", 0.1859, 0.5, 0.7775], ["Si", "1b", 0.6817, 0.5, 0.1158]], "relaxed_in": "r²SCAN", "starting_structure": "a calculated one, made by putting other elements into a structure from the Materials Project or the Crystallography Open Database and relaxing it with the learned potential PET-OMat"}, "values": {"sites": {"Ni1": {"Vzz_1e21_V_per_m2": -1.97, "asymmetry": 0.5, "Vzz_axis": "at 61° to its shortest bond (to Si)", "isotope": "61Ni", "quadrupole_coupling_size_MHz": 7.73, "highest_NQR_line_MHz": 4.02}, "Ni2": {"Vzz_1e21_V_per_m2": -2.17, "asymmetry": 0.8, "Vzz_axis": "at 23° to its shortest bond (to Si)", "isotope": "61Ni", "quadrupole_coupling_size_MHz": 8.49, "highest_NQR_line_MHz": 4.68}, "Ni3": {"Vzz_1e21_V_per_m2": -2.02, "asymmetry": 0.0, "Vzz_axis": "along a", "isotope": "61Ni", "quadrupole_coupling_size_MHz": 7.93, "highest_NQR_line_MHz": 3.96}, "Rh": {"Vzz_1e21_V_per_m2": -3.98, "asymmetry": 0.65}, "Si1": {"Vzz_1e21_V_per_m2": -1.49, "asymmetry": 0.32}, "Si2": {"Vzz_1e21_V_per_m2": -2.87, "asymmetry": 0.09}, "Si3": {"Vzz_1e21_V_per_m2": -2.37, "asymmetry": 0.28}, "Si4": {"Vzz_1e21_V_per_m2": -3.65, "asymmetry": 0.4}}}, "ground_state": {"method": "r²SCAN", "program": "our DFT code", "energy_above_hull_meV_per_atom": 4, "magnetic_order": "none"}, "notes_on_the_results": {"notes": ["By Löwdin's projections, Ni1's d orbitals hold 8.87 electrons, and dxy + dx²−y² − (dxz + dyz)/2 − dz² is +0.04, with z along the axis of Vzz; Ni2's d orbitals hold 8.88 electrons, and dxy + dx²−y² − (dxz + dyz)/2 − dz² is −0.02, with z along the axis of Vzz; Ni3's d orbitals hold 8.87 electrons, and dxy + dx²−y² − (dxz + dyz)/2 − dz² is +0.02, with z along the axis of Vzz. These counts move charge from anions to cations, so they compare only between sites with like neighbours, and to about 0.03 electron. A positive imbalance makes Vzz more positive, but uneven p orbitals, which aren't counted, often outweigh it.", "The gradient at Ni1, Ni2 and Ni3 is less sure than the known error says. In our repeats of gradients over 0.3 × 10²¹ V/m² that passed our other checks, our DFT code's and VASP's sizes differed by over a quarter at 17 of 48 sites of Ni and 12 of 44 of Ir, against 4% of all others.", "At Rh, Si1, Si2, Si3 and Si4, a coarser mesh of k-points may change the gradient by up to a quarter, or by 0.04 × 10²¹ V/m² where it is small.", "Where the asymmetry is near 1, Vzz's sign and axis say little."]}, "run_times": {"this_property": ["Our DFT code, r²SCAN single point with electric field gradients, 2 runs (8 atoms): 33 s (1,792 k-points) and 58 s (3,740 k-points) on 16 vCPUs (AMD EPYC).", "Our DFT code, r²SCAN single point (8 atoms, 910 k-points): 22 s on 16 vCPUs (AMD EPYC).", "Together these used 30 vCPU-minutes."]}}